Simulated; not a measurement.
{"formula": "CsTmCdTe3", "space_group": "Cmcm", "property": "large polarons", "method": {"name": "r²SCAN+rVV10, by Fröhlich's model and Feynman's solution of it, from the band masses, the Born charges and the vibrations at Γ, with the response to a field in r²SCAN", "program": "our DFT code", "known_error": "In our tests on six simple semiconductors and halides, the electrons' coupling lay within 20% of the value that follows from measurements in five (listed by Devreese, arXiv:cond-mat/0004497) and was half of it in CuCl (whose measured phonon we took from memory), and holes, edges of d or f bands and compounds of Pb, Bi or Po weren't tested; none of those tests used our PAW files with 4f in the core."}, "notes": ["Spin–orbit coupling is left out. Where an edge is made of the levels of Te, other than s levels, it can change that carrier's mass severalfold, and the other values change with the mass.", "With 4f held in the core, the band edges are those of the other electrons, and the real crystal may have a 4f level between them.", "Masses are in electron masses, at the polar phonons' energy from each band edge, and α is the Fröhlich coupling. The model leaves out short-range forces, which can trap a carrier whatever its α.", "Here k is in the reciprocal vectors of the cell that is given.", "The remaining notes are on the crystal's structure and ground state.", "Tm is calculated as trivalent, with its 4f electrons held in the core, so their moment and levels are left out. Its PAW file is pslibrary's, regenerated with an added f projector that was set by agreement with VASP.", "Tm's empty 4f level may really lie below the conduction band, and narrow the gap.", "The gap in r²SCAN+rVV10 is typically 20 to 30% too narrow, by our tests.", "With spin–orbit coupling a gap in r²SCAN+rVV10 is usually too narrow, so it needn't be nearer the real one than the gap without.", "The ground state's values with spin–orbit coupling are our DFT code's without it, plus the changes that VASP finds in r²SCAN, since our DFT code can't add it with our PAW files that hold 4f electrons in the core."], "caution": "The crystal's structure or ground state is in some doubt; see the notes after the results.", "structure": {"cell": {"a": 4.453, "b": 16.736, "c": 11.683}, "sites": [["Cs", "4c", 0, 0.2509, 0.25], ["Tm", "4a", 0, 0, 0], ["Cd", "4c", 0, 0.5418, 0.25], ["Te", "4c", 0, 0.9363, 0.25], ["Te", "8f", 0, 0.3766, 0.5427]], "relaxed_in": "r²SCAN+rVV10", "starting_structure": "a measured one from the Crystallography Open Database"}, "values": {"electron_frohlich_coupling": 1.76, "electron_polaron_binding_meV": 28, "electron_polaron_mass_m_e": 0.7, "hole_frohlich_coupling": 1.68, "hole_polaron_binding_meV": 27, "hole_polaron_mass_m_e": 0.61, "mean_longitudinal_polar_phonon_meV": 16}, "ground_state": {"method": "r²SCAN+rVV10", "program": "our DFT code", "energy_above_hull_meV_per_atom": 0, "magnetic_order_without_4f_moments": "none"}, "notes_on_the_results": {"notes": ["ε∞ is 6.06 and ε₀ is 11.7, and 1/ε∞ − 1/ε₀, as a mean over directions, is 0.0782. The longitudinal polar modes that screen most lie between 10 and 21 meV.", "Electrons, at the zone-boundary point k = (0, 1, 0): the conductivity mass is 0.44, and α uses ⟨√m⟩² = 0.58. Summed over the polar modes, α is 1.76, and with a mean phonon of 16 meV the length √(ħ/2mω) is 20.5 Å. The polaron is bound by 28.3 meV, and its mass is 0.70. With the band's anisotropy, the coupling is taken to add to the polaron's mass as α = 2.33 would in a round band. By direction and band, the masses run from about 0.19 to 1.8 or more, so one mass stands for them only roughly.", "Holes, at Γ: the conductivity mass is 0.38, and α uses ⟨√m⟩² = 0.53. Summed over the polar modes, α is 1.68, and with a mean phonon of 16 meV the length √(ħ/2mω) is 21.5 Å. The polaron is bound by 26.9 meV, and its mass is 0.61. With the band's anisotropy, the coupling is taken to add to the polaron's mass as α = 2.36 would in a round band. By direction and band, the masses run from about 0.16 to 1.7 or more, so one mass stands for them only roughly.", "The remaining notes are on the crystal's structure and ground state.", "The ground state's band edges weren't searched for again with spin–orbit coupling, so its gap with that may be too wide."]}, "run_times": {"this_property": ["Our DFT code, r²SCAN+rVV10 finite-difference Γ-point phonons with their ground state (12 atoms, 48 k-points): 6.0 min on 16 vCPUs (AMD EPYC).", "Our DFT code, r²SCAN DFPT permittivity and Born charges with their ground state (12 atoms, 48 k-points, 256-point k-mesh for the field's response in a reduced basis): 3.6 min on 16 vCPUs (AMD EPYC).", "Our DFT code, r²SCAN+rVV10 single point with band energies, 2 runs (12 atoms, 24 k-points, bands at 56 k-points): 12 to 14 s each on 16 vCPUs (AMD EPYC).", "Together these used 2.7 vCPU-hours."]}}